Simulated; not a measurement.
{"material": "amorphous Hf₀.₇B₀.₃O₁.₈₅ on monolayer WSe₂", "family": "amorphous insulators on monolayer channels", "design": {"channel": "WSe2", "host": "Hf", "guest": "B", "share": 0.3, "nitrogen": 0}, "what": "one periodic stack of amorphous Hf₀.₇B₀.₃O₁.₈₅ and monolayer WSe₂, with two interfaces", "formula": "Hf32W12B14H8O89Se24", "method": "A stack is periodic, with one perfect trigonal prismatic sheet of 12 formula units between the two faces of a film of the insulator. The film was melted and quenched alone by the learned potential PET-MAD, with every mass set to 25 u, and four hydrogens on each face, which extra anions balance (two H₂O in an oxide). Restraints kept it within 21 Å, the anions apart, and each hydrogen on an anion near its face. That potential, with D3's dispersion, laid the sheet on the film and set the stack's height. Then r²SCAN+rVV10 relaxed its atoms for up to about eight steps at Γ, and r²SCAN at one other k-point lined up the sheet and the film's middle by the potentials at their atoms. The insulator's edges are medians over 6 cells of the glass alone, which PET-MAD quenched and r²SCAN relaxed. They are from PBE0 with 1/ε∞ of exact exchange, in one snapshot of PET-MAD's zero-point and 300 K vibrations. The sheet is cut from the 2H crystal, as r²SCAN+rVV10 relaxes that. Its edges are the free sheet's in HSE06, each moved as spin–orbit coupling moves r²SCAN's. The code is our DFT code, but for the crystal, the spin–orbit shifts and the glass's ε∞, which are VASP's.", "check_against_measurements": {"summary": "This method failed its check, against 20 barriers for holes by photoemission on MoS₂ and WS₂ of one or more layers. A change of insulator was 1.31 eV off (root mean square), where 0.5 was allowed and predicting no change gives 1.28. The values were 1.0 eV off, and the worst, one each of TiO₂ and ZnO, 2.5 eV. Three changes of channel on silica were 0.95 eV off, against 0.57. Six conduction edges by internal photoemission were from 0.4 eV too low to 1.4 eV too high. These figures are from before hydrogen was tethered to the anions in the melt. The channel's gap, which the barrier for electrons subtracts, is unchecked, as are the density, the permittivity and the bonds.", "properties": {}}, "caveats": ["The barriers rest on the dipoles of the film's faces, which the potential and the assumed amount of hydrogen set, and the standard errors leave that out. The potential feels no long-range field, and nothing keeps a film unpolarised. So a stack's barriers are for the film's middle, between faces whose own can differ by 2 eV. An insulator that is grown on a sheet may meet it quite differently, and its screening of the sheet's gap isn't included.", "A stack has a gap if r²SCAN gives it over 0.3 eV at its one k-point. The others are averaged in, and the mean is unsound if they are the majority.", "By our own rule, a cell is partly crystallised if its cations' strongest Bragg peak is over half a perfect crystal's. Glassy ones have 0.15 to 0.4 of it, and some lie between.", "The hybrid's gaps of these glasses can miss those of real films by about 2 eV either way. Silica's is 9.9 eV against a measured 8.9 (Afanas'ev and Stesmans, 2000).", "The quick quench leaves defects in some films, such as molecules of water, or silicon with under four anions."], "this_stack": {"electron_barrier_ev": 1.174, "hole_barrier_ev": 3.877, "r2scan_gap_at_one_k_point_ev": 2.18}, "mean_of_all_stacks": {"electron_barrier_ev": 1.556, "hole_barrier_ev": 3.497, "percent_with_a_gap": 100.0}, "partly_crystallised": false, "strongest_bragg_peak_of_the_cations": 0.179, "closest_pair_across_without_hydrogen": {"atoms": "Se–O", "angstrom": 3.0}, "hydrogens_on_no_anion": 0, "quench_ps": 14.4, "structure_from_learned_potential": {"lattice_angstrom": [[11.424, 0.0, 0.0], [-5.712, 9.894, 0.0], [0.0, 0.0, 26.182]], "sites_fractional": [["W", 0.1601, 0.6655, 0.0611], ["Se", 0.8253, 0.33, 0.9984], ["Se", 0.8261, 0.3315, 0.1248], ["W", 0.3268, 0.9982, 0.0613], ["Se", 0.9933, 0.6658, 0.998], ["Se", 0.9933, 0.665, 0.1246], ["W", 0.1595, 0.1646, 0.0611], ["Se", 0.827, 0.8315, 0.9977], ["Se", 0.8259, 0.8317, 0.1247], ["W", 0.3274, 0.4988, 0.0608], ["Se", 0.9932, 0.1649, 0.9975], ["Se", 0.9928, 0.1646, 0.1245], ["W", 0.4933, 0.8316, 0.061], ["Se", 0.1595, 0.498, 0.9978], ["Se", 0.1606, 0.4985, 0.1243], ["W", 0.4943, 0.3321, 0.0606], ["Se", 0.16, 0.9981, 0.9978], ["Se", 0.1605, 0.9992, 0.1249], ["W", 0.6603, 0.6649, 0.061], ["Se", 0.3268, 0.3315, 0.9974], ["Se", 0.3271, 0.3319, 0.1237], ["W", 0.8264, 0.9982, 0.0611], ["Se", 0.4939, 0.665, 0.9975], ["Se", 0.4936, 0.665, 0.1243], ["W", 0.6589, 0.1643, 0.0614], ["Se", 0.3266, 0.8315, 0.9974], ["Se", 0.3268, 0.8315, 0.1245], ["W", 0.8268, 0.4982, 0.0609], ["Se", 0.4934, 0.1647, 0.9975], ["Se", 0.4928, 0.1656, 0.1247], ["W", 0.9933, 0.8323, 0.0615], ["Se", 0.6612, 0.4987, 0.9971], ["Se", 0.6605, 0.4983, 0.1241], ["W", 0.9926, 0.3308, 0.0613], ["Se", 0.6601, 0.9985, 0.9976], ["Se", 0.6593, 0.9983, 0.1244], ["Hf", 0.4351, 0.1703, 0.676], ["O", 0.8257, 0.5942, 0.4767], ["O", 0.19, 0.4631, 0.3968], ["O", 0.9766, 0.5102, 0.5434], ["O", 0.4274, 0.9227, 0.5233], ["O", 0.9516, 0.2542, 0.5104], ["B", 0.682, 0.7981, 0.2631], ["B", 0.6842, 0.0464, 0.344], ["O", 0.0305, 0.7527, 0.3258], ["O", 0.754, 0.7817, 0.516], ["O", 0.5145, 0.8125, 0.6196], ["O", 0.2548, 0.7926, 0.6205], ["O", 0.7863, 0.1465, 0.3642], ["O", 0.5827, 0.9472, 0.325], ["O", 0.775, 0.191, 0.7141], ["Hf", 0.1951, 0.3724, 0.8228], ["Hf", 0.3239, 0.1073, 0.7929], ["O", 0.3616, 0.6827, 0.4259], ["B", 0.8774, 0.4978, 0.5742], ["O", 0.042, 0.7745, 0.6892], ["Hf", 0.4659, 0.736, 0.3536], ["Hf", 0.5171, 0.5695, 0.5073], ["O", 0.7885, 0.9411, 0.8125], ["O", 0.3975, 0.5185, 0.3546], ["O", 0.6472, 0.3107, 0.6761], ["O", 0.7671, 0.1984, 0.8077], ["Hf", 0.806, 0.1849, 0.4477], ["O", 0.097, 0.223, 0.5649], ["O", 0.4105, 0.5967, 0.6786], ["Hf", 0.311, 0.1614, 0.3539], ["O", 0.1554, 0.9171, 0.4134], ["O", 0.3225, 0.9958, 0.3144], ["O", 0.1331, 0.001, 0.7686], ["O", 0.6597, 0.0636, 0.5841], ["O", 0.9912, 0.9164, 0.4721], ["O", 0.9297, 0.0472, 0.7052], ["O", 0.1296, 0.6402, 0.4077], ["Hf", 0.0141, 0.132, 0.3561], ["O", 0.4342, 0.152, 0.4057], ["B", 0.382, 0.9916, 0.2723], ["O", 0.7718, 0.8892, 0.6287], ["O", 0.2448, 0.1967, 0.8426], ["Hf", 0.497, 0.8697, 0.4637], ["O", 0.5755, 0.6576, 0.752], ["O", 0.0323, 0.2017, 0.7865], ["Hf", 0.6569, 0.4765, 0.6238], ["O", 0.1657, 0.2306, 0.2323], ["B", 0.6225, 0.4346, 0.8148], ["Hf", 0.259, 0.6273, 0.6544], ["O", 0.8042, 0.8076, 0.2659], ["Hf", 0.7342, 0.2046, 0.6395], ["Hf", 0.4422, 0.9438, 0.5965], ["O", 0.3574, 0.0651, 0.6099], ["O", 0.3103, 0.93, 0.8021], ["O", 0.5958, 0.0938, 0.4405], ["Hf", 0.7152, 0.313, 0.7539], ["O", 0.1618, 0.541, 0.4778], ["O", 0.9266, 0.2387, 0.6314], ["Hf", 0.6095, 0.7653, 0.6764], ["Hf", 0.9518, 0.513, 0.8253], ["O", 0.5172, 0.7445, 0.5185], ["O", 0.0807, 0.462, 0.6684], ["B", 0.0448, 0.3331, 0.6571], ["Hf", 0.2014, 0.8057, 0.3613], ["O", 0.3108, 0.7386, 0.3251], ["O", 0.4341, 0.988, 0.2318], ["O", 0.2807, 0.3995, 0.7565], ["O", 0.723, 0.4079, 0.8271], ["O", 0.328, 0.4335, 0.5013], ["Hf", 0.8616, 0.7553, 0.3306], ["O", 0.6568, 0.8707, 0.228], ["B", 0.2744, 0.424, 0.3773], ["O", 0.5338, 0.0495, 0.6688], ["O", 0.2044, 0.44, 0.2576], ["O", 0.8692, 0.9313, 0.3618], ["B", 0.0822, 0.8759, 0.4558], ["O", 0.7782, 0.3796, 0.5964], ["Hf", 0.9802, 0.0622, 0.6271], ["Hf", 0.835, 0.0872, 0.7625], ["O", 0.8034, 0.7192, 0.4095], ["O", 0.9312, 0.1104, 0.429], ["O", 0.2502, 0.5444, 0.5876], ["Hf", 0.8097, 0.9009, 0.4378], ["O", 0.5079, 0.1432, 0.7602], ["Hf", 0.6101, 0.7872, 0.8067], ["O", 0.6198, 0.9042, 0.7312], ["O", 0.0166, 0.9032, 0.5898], ["O", 0.3954, 0.9241, 0.4087], ["O", 0.7148, 0.5659, 0.3218], ["B", 0.7415, 0.6115, 0.4431], ["Hf", 0.9896, 0.5578, 0.4676], ["O", 0.1451, 0.0692, 0.6617], ["Hf", 0.1354, 0.1689, 0.7277], ["O", 0.1021, 0.4721, 0.8284], ["B", 0.1258, 0.3024, 0.2629], ["O", 0.5943, 0.4252, 0.7628], ["O", 0.2855, 0.7545, 0.7247], ["O", 0.6154, 0.8296, 0.4095], ["O", 0.5761, 0.6639, 0.8643], ["O", 0.1233, 0.2767, 0.6682], ["O", 0.8969, 0.4593, 0.7522], ["B", 0.9751, 0.1704, 0.5397], ["B", 0.489, 0.5278, 0.8618], ["O", 0.229, 0.2853, 0.3774], ["O", 0.5796, 0.5033, 0.5631], ["O", 0.6555, 0.6125, 0.6687], ["O", 0.1225, 0.061, 0.3282], ["O", 0.8579, 0.6074, 0.5852], ["O", 0.3429, 0.2302, 0.7326], ["O", 0.076, 0.776, 0.4899], ["O", 0.354, 0.4763, 0.8676], ["Hf", 0.4495, 0.937, 0.7404], ["Hf", 0.6812, 0.898, 0.5603], ["Hf", 0.4605, 0.4661, 0.7178], ["O", 0.5179, 0.4974, 0.2263], ["Hf", 0.5304, 0.497, 0.3006], ["O", 0.9214, 0.477, 0.9006], ["B", 0.4737, 0.0633, 0.4173], ["B", 0.2189, 0.5829, 0.4259], ["O", 0.4335, 0.2994, 0.3094], ["O", 0.7101, 0.985, 0.486], ["O", 0.5782, 0.7105, 0.2976], ["O", 0.4631, 0.3599, 0.654], ["Hf", 0.1387, 0.8145, 0.7544], ["O", 0.4866, 0.8665, 0.8134], ["O", 0.8877, 0.0411, 0.5545], ["O", 0.5393, 0.4424, 0.8503], ["O", 0.2992, 0.9809, 0.7059], ["Hf", 0.1696, 0.4206, 0.5326], ["O", 0.8687, 0.3765, 0.4406], ["Hf", 0.1591, 0.9047, 0.6384], ["O", 0.6056, 0.5439, 0.4472], ["O", 0.0313, 0.7037, 0.8113], ["O", 0.022, 0.242, 0.2969], ["Hf", 0.9176, 0.7703, 0.5334], ["H", 0.1771, 0.4909, 0.2789], ["H", 0.4344, 0.4316, 0.2106], ["H", 0.5733, 0.8712, 0.2328], ["H", 0.1198, 0.1363, 0.2413], ["H", 0.7469, 0.192, 0.8435], ["H", 0.9989, 0.4844, 0.918], ["H", 0.1573, 0.1197, 0.8507], ["H", 0.4121, 0.8498, 0.8354]]}, "structure_after_r2scan": {"lattice_angstrom": [[11.424, 0.0, 0.0], [-5.712, 9.894, 0.0], [0.0, 0.0, 26.182]], "sites_fractional": [["W", 0.1199, 0.6267, 0.0518], ["Se", 0.7844, 0.2903, 0.9884], ["Se", 0.7858, 0.2923, 0.1158], ["W", 0.2866, 0.9595, 0.0517], ["Se", 0.9532, 0.6267, 0.988], ["Se", 0.9529, 0.6258, 0.1155], ["W", 0.1201, 0.1266, 0.0519], ["Se", 0.7865, 0.7928, 0.9879], ["Se", 0.7861, 0.7924, 0.116], ["W", 0.2877, 0.4597, 0.0519], ["Se", 0.9531, 0.126, 0.988], ["Se", 0.953, 0.1257, 0.1159], ["W", 0.4528, 0.7925, 0.0519], ["Se", 0.1205, 0.4591, 0.9888], ["Se", 0.1201, 0.4594, 0.1155], ["W", 0.4539, 0.2928, 0.051], ["Se", 0.1197, 0.9598, 0.9881], ["Se", 0.12, 0.9596, 0.1156], ["W", 0.6202, 0.6263, 0.0518], ["Se", 0.2863, 0.2928, 0.9877], ["Se", 0.2887, 0.2934, 0.1152], ["W", 0.7865, 0.959, 0.0519], ["Se", 0.4535, 0.6264, 0.9882], ["Se", 0.4537, 0.6265, 0.1159], ["W", 0.6189, 0.1253, 0.052], ["Se", 0.2866, 0.7928, 0.9879], ["Se", 0.2864, 0.793, 0.1158], ["W", 0.7868, 0.4589, 0.0514], ["Se", 0.4532, 0.1254, 0.9876], ["Se", 0.4528, 0.1266, 0.1156], ["W", 0.9527, 0.7928, 0.0519], ["Se", 0.6209, 0.4602, 0.9875], ["Se", 0.6205, 0.4589, 0.115], ["W", 0.9522, 0.2918, 0.052], ["Se", 0.6196, 0.9588, 0.9881], ["Se", 0.6195, 0.9592, 0.1156], ["Hf", 0.4426, 0.1786, 0.6788], ["O", 0.8366, 0.6037, 0.4789], ["O", 0.1992, 0.472, 0.3986], ["O", 0.9862, 0.5179, 0.546], ["O", 0.4439, 0.9343, 0.5262], ["O", 0.9619, 0.2618, 0.5128], ["B", 0.691, 0.8133, 0.265], ["B", 0.6949, 0.0568, 0.3469], ["O", 0.0369, 0.7594, 0.3286], ["O", 0.7633, 0.7912, 0.5184], ["O", 0.5179, 0.8197, 0.6235], ["O", 0.2613, 0.8021, 0.6217], ["O", 0.799, 0.1562, 0.3665], ["O", 0.5908, 0.9571, 0.3295], ["O", 0.78, 0.1973, 0.7172], ["Hf", 0.2051, 0.3905, 0.8245], ["Hf", 0.3345, 0.1176, 0.7968], ["O", 0.3706, 0.6902, 0.4286], ["B", 0.8867, 0.5059, 0.5767], ["O", 0.0502, 0.7838, 0.6921], ["Hf", 0.4743, 0.7445, 0.3555], ["Hf", 0.5266, 0.5786, 0.51], ["O", 0.7998, 0.9511, 0.8138], ["O", 0.4064, 0.5279, 0.3559], ["O", 0.656, 0.3199, 0.6787], ["O", 0.7783, 0.2125, 0.8114], ["Hf", 0.8163, 0.193, 0.4502], ["O", 0.1059, 0.2323, 0.569], ["O", 0.4201, 0.6041, 0.6805], ["Hf", 0.3228, 0.1721, 0.3547], ["O", 0.1642, 0.9231, 0.4169], ["O", 0.3307, 0.003, 0.3165], ["O", 0.1432, 0.0113, 0.7716], ["O", 0.669, 0.0727, 0.5874], ["O", 0.9998, 0.924, 0.4749], ["O", 0.9384, 0.0589, 0.7089], ["O", 0.1392, 0.6492, 0.4106], ["Hf", 0.0246, 0.141, 0.3577], ["O", 0.4444, 0.1605, 0.407], ["B", 0.3928, 0.9926, 0.2761], ["O", 0.778, 0.8978, 0.6317], ["O", 0.2659, 0.2147, 0.8445], ["Hf", 0.5065, 0.8781, 0.4657], ["O", 0.583, 0.6667, 0.7547], ["O", 0.0426, 0.2165, 0.7901], ["Hf", 0.667, 0.4865, 0.6272], ["O", 0.1759, 0.2505, 0.2323], ["B", 0.6352, 0.4499, 0.8159], ["Hf", 0.2728, 0.6401, 0.6555], ["O", 0.8121, 0.8194, 0.2682], ["Hf", 0.7429, 0.2134, 0.6428], ["Hf", 0.4496, 0.9534, 0.5994], ["O", 0.3663, 0.0752, 0.6124], ["O", 0.3191, 0.9388, 0.8038], ["O", 0.6058, 0.1008, 0.4413], ["Hf", 0.7222, 0.322, 0.7569], ["O", 0.1708, 0.5469, 0.4801], ["O", 0.936, 0.2491, 0.6352], ["Hf", 0.6177, 0.7741, 0.6798], ["Hf", 0.967, 0.5235, 0.8234], ["O", 0.5275, 0.7532, 0.5214], ["O", 0.0949, 0.4743, 0.6697], ["B", 0.0557, 0.3438, 0.6601], ["Hf", 0.2083, 0.8141, 0.3635], ["O", 0.318, 0.7456, 0.3283], ["O", 0.4486, 0.9831, 0.2376], ["O", 0.2906, 0.4062, 0.7591], ["O", 0.7366, 0.4244, 0.8279], ["O", 0.3381, 0.4405, 0.5035], ["Hf", 0.8678, 0.7632, 0.3319], ["O", 0.6707, 0.8935, 0.2323], ["B", 0.284, 0.4335, 0.3786], ["O", 0.5414, 0.0587, 0.671], ["O", 0.2155, 0.4554, 0.264], ["O", 0.8778, 0.9395, 0.3642], ["B", 0.0914, 0.8834, 0.4594], ["O", 0.7872, 0.388, 0.5991], ["Hf", 0.9891, 0.0716, 0.6311], ["Hf", 0.8466, 0.1016, 0.7669], ["O", 0.8125, 0.7272, 0.4115], ["O", 0.9418, 0.1193, 0.4313], ["O", 0.2633, 0.5558, 0.5887], ["Hf", 0.8196, 0.9094, 0.4397], ["O", 0.5166, 0.1525, 0.7618], ["Hf", 0.6204, 0.7993, 0.8093], ["O", 0.6265, 0.9121, 0.7338], ["O", 0.0236, 0.9115, 0.5932], ["O", 0.404, 0.9317, 0.4108], ["O", 0.72, 0.5757, 0.323], ["B", 0.7515, 0.6202, 0.4455], ["Hf", 0.9998, 0.5661, 0.4702], ["O", 0.1533, 0.0783, 0.6653], ["Hf", 0.1447, 0.179, 0.7319], ["O", 0.1325, 0.5077, 0.8196], ["B", 0.1362, 0.317, 0.2654], ["O", 0.6041, 0.4354, 0.7639], ["O", 0.2973, 0.7648, 0.7252], ["O", 0.6245, 0.8362, 0.4126], ["O", 0.5888, 0.6798, 0.8671], ["O", 0.1326, 0.2859, 0.6719], ["O", 0.9068, 0.467, 0.7523], ["B", 0.9842, 0.179, 0.5433], ["B", 0.5018, 0.5439, 0.8633], ["O", 0.2398, 0.2952, 0.379], ["O", 0.5899, 0.5174, 0.567], ["O", 0.667, 0.6229, 0.6715], ["O", 0.1323, 0.0687, 0.3311], ["O", 0.868, 0.616, 0.5876], ["O", 0.3512, 0.2375, 0.7357], ["O", 0.0858, 0.7852, 0.4942], ["O", 0.3665, 0.4924, 0.8675], ["Hf", 0.4574, 0.9448, 0.7434], ["Hf", 0.6892, 0.9085, 0.5629], ["Hf", 0.4691, 0.4751, 0.7202], ["O", 0.5262, 0.5074, 0.226], ["Hf", 0.5369, 0.5082, 0.2997], ["O", 0.9208, 0.4216, 0.8898], ["B", 0.4829, 0.0711, 0.4187], ["B", 0.2278, 0.591, 0.4281], ["O", 0.4432, 0.3111, 0.3106], ["O", 0.7205, 0.995, 0.4888], ["O", 0.5852, 0.7217, 0.2984], ["O", 0.4728, 0.3694, 0.6569], ["Hf", 0.1456, 0.8272, 0.7578], ["O", 0.495, 0.8763, 0.8162], ["O", 0.8963, 0.05, 0.5582], ["O", 0.5542, 0.4612, 0.851], ["O", 0.3061, 0.9892, 0.7081], ["Hf", 0.1806, 0.4287, 0.5348], ["O", 0.8789, 0.3844, 0.4435], ["Hf", 0.1673, 0.9138, 0.6416], ["O", 0.6156, 0.5518, 0.4504], ["O", 0.0382, 0.7157, 0.8146], ["O", 0.0318, 0.2513, 0.2993], ["Hf", 0.9255, 0.7795, 0.5366], ["H", 0.1831, 0.5024, 0.2851], ["H", 0.4471, 0.4453, 0.2069], ["H", 0.5871, 0.895, 0.2357], ["H", 0.127, 0.1541, 0.2374], ["H", 0.7914, 0.2369, 0.8473], ["H", 0.991, 0.4366, 0.9139], ["H", 0.2011, 0.1564, 0.8699], ["H", 0.4264, 0.8637, 0.8406]]}, "definitions": "The barrier for holes is the channel's valence edge less the insulator's, and that for electrons is the insulator's conduction edge less the channel's. By our own rule, the glass's valence edge passes over one filled level for every 20 anions, which in oxides usually puts it 0.2 to 0.7 eV under the highest, and with nitrogen can put it further. Its conduction edge passes over up to as many empty levels that are spread over fewer than ten atoms.", "run_times": ["r²SCAN and HSE06 on the channel in our DFT code, 2 runs (3 to 12 atoms): 24 to 45 s each on 16 vCPUs (AMD EPYC, Intel Xeon).", "melt, quench and vibrations of the glass with PET-MAD, 6 runs (114 atoms): 2,538 to 2,713 s each on 4 vCPUs (AMD EPYC).", "r²SCAN relaxation of the glass in our DFT code, 6 runs (114 atoms): 170 to 969 s each on 16 vCPUs (AMD EPYC, Intel Xeon).", "levels of the glass in our DFT code, once with HSE06 and twice with dielectric-dependent PBE0, 6 runs (114 atoms): 505 to 909 s each on 16 vCPUs (AMD EPYC, Intel Xeon).", "melt and quench of the film with PET-MAD, 16 runs (143 atoms): 2,099 to 2,759 s each on 4 vCPUs (AMD EPYC).", "relaxation of the sheet on the film with PET-MAD and D3, 16 runs (179 atoms): 391 to 828 s each on 4 vCPUs (AMD EPYC, Intel Xeon).", "r²SCAN+rVV10 relaxation of the stack in our DFT code, 16 runs (179 atoms): 109 to 521 s each on 16 vCPUs (AMD EPYC, Intel Xeon)."]}